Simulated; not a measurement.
{"material": "AlN with Sc on 41.7% of the cation sites, with the dopants confined to every second basal plane, stress-free", "series": ["AlN with 20 Sc on cation sites, in a cell of 48 formula units, stress-free: the dopants' arrangement changes", "AlN with n Sc on cation sites, in a cell of 48 formula units, with the dopants confined to every second basal plane, stress-free: the number n changes"], "method": "Plane-wave PAW DFT in our DFT code, with static nuclei, in a neutral periodic cell of 48 formula units, Al28Sc20N48. Structures were searched with the learned potential PET-MAD, which also proposed the steps, and relaxed on r²SCAN+rVV10's forces at the k-point (¼, ¼, ¼). Values in r²SCAN, PBEsol and LDA are each relaxed again in that functional, on its own lattice, and HSE06's are single points on the r²SCAN+rVV10 structures. Energies, gaps and charges are taken on four k-points that include Γ, after a search for lower electronic states, which also tries spin in the main method, and in the others if the gap is narrow. A gap is between the last filled and the first empty level there, a defect's included. The smooth cutoff is centred at 570 eV, or 510 eV in HSE06. The cell's size and c/a are free, and it keeps its hexagonal or cubic shape. Coordinations are Hoppe's effective ones, with their weighted bond lengths. The layered structure is the wurtzite's own cell, relaxed with each column's mean buckling held at zero, so it needn't be a minimum. Rock salt and zinc blende have a quasi-random arrangement of their own. Two cells' levels are lined up by the mean electrostatic potential at their N atoms. There is no vibrational, surface or interface energy.", "known_errors": ["The checks against measurements give mean differences, for r²SCAN+rVV10 unless another method is named. Our marks were set beforehand. A value's is in brackets, and changes between compositions or stresses have to be within 50% of their size, with 80% going the right way.", "The lattice constant a, against AlScN and GaScN films: 0.8% off on 13 values (mark 1%); the changes are 31% off; 9 of 9 go the right way. This met our marks.", "The ratio c/a, against AlScN, AlBN, GaScN and ZnMgO films: 0.9% off on 20 values (mark 1.5%); the changes are 33% off; 12 of 12 go the right way. This met our marks.", "The HSE06 gap, against AlScN, AlBN, AlYN and ZnMgO films: 12% off on 13 values (mark 10%); the changes are 39% off; 7 of 8 go the right way. This missed our marks.", "The dopant's share past which rock salt is lower than wurtzite, against where it first appears in films: 33% off on 4 values (mark 25%). This missed our marks. It's 49% against 35 to 40% in AlScN, 37% against 58% in ZnMgO, and 19% against 30% in AlCrN.", "Other dopants weren't checked, nor the effects of vacancies or strain.", "VASP's r²SCAN+rVV10 differs by 1% on 7 energies (of 339 meV per formula unit on average).", "In undoped crystals, on 33 energies (of 350 meV per formula unit on average), the differences from the RPA are 3% for r²SCAN+rVV10, 5% for r²SCAN, 9% for PBEsol, 6% for LDA and 4% for HSE06.", "A doped cell's stress-free phases are searched twice, the second time harder. So a lower form may remain.", "Another quasi-random arrangement of the dopants changed 36 energies between phases by 5% on average, and 27 meV per formula unit at most."], "energy_over_the_wurtzite_phase_meV_per_formula_unit": {"layered hexagonal (held flat)": {"r²SCAN+rVV10": 78.5, "r²SCAN": 90.6, "PBEsol": 42.1, "LDA": 31.6, "HSE06": 71.8, "methods_agree_on_the_sign": "yes"}, "rock salt": {"r²SCAN+rVV10": -33.3, "r²SCAN": 14.7, "PBEsol": -90.7, "LDA": -119.2, "HSE06": -19.9, "methods_agree_on_the_sign": "no"}, "zinc blende": {"r²SCAN+rVV10": 42.3, "r²SCAN": 41.7, "PBEsol": 48.9, "LDA": 51.7, "HSE06": 46.5, "methods_agree_on_the_sign": "yes"}}, "lowest_of_these": {"r²SCAN+rVV10": "rock salt", "r²SCAN": "wurtzite", "PBEsol": "rock salt", "LDA": "rock salt", "HSE06": "rock salt"}, "changes": {"from": "AlN with Sc on 41.7% of the cation sites, stress-free", "the wurtzite phase's own energy, in meV per formula unit": {"r²SCAN+rVV10": 73.4, "r²SCAN": 71.7, "PBEsol": 64.1, "LDA": 67.5, "HSE06": 72.0, "methods_agree_on_the_sign": "yes"}, "the layered hexagonal (held flat) phase's energy over the wurtzite phase's, in meV per formula unit": {"r²SCAN+rVV10": 41.3, "r²SCAN": 42.9, "PBEsol": 35.8, "LDA": 35.6, "HSE06": 35.4, "methods_agree_on_the_sign": "yes"}, "the rock salt phase's energy over the wurtzite phase's, in meV per formula unit": {"r²SCAN+rVV10": -73.3, "r²SCAN": -71.7, "PBEsol": -64.1, "LDA": -67.5, "HSE06": -72.0, "methods_agree_on_the_sign": "yes"}, "the zinc blende phase's energy over the wurtzite phase's, in meV per formula unit": {"r²SCAN+rVV10": -73.3, "r²SCAN": -71.6, "PBEsol": -64.1, "LDA": -67.5, "HSE06": -72.0, "methods_agree_on_the_sign": "yes"}, "the wurtzite phase's gap, in eV": {"r²SCAN+rVV10": 0.11, "r²SCAN": 0.04, "PBEsol": 0.28, "LDA": 0.44, "HSE06": 0.15, "methods_agree_on_the_sign": "yes"}, "the wurtzite phase's last filled and first empty levels, in eV": {"HSE06": [-0.04, 0.11]}}, "phases": {"wurtzite": {"search": "PET-MAD relaxed 51 starts, of which 51 kept this phase, and r²SCAN+rVV10 refined 2.", "r²SCAN+rVV10": {"a_A": 3.286, "c_A": 5.107, "c_over_a": 1.554, "mean_u": 0.3902, "least_and_most_buckling_of_a_column_A": [0.4, 0.68], "volume_per_cation_site_A3": 23.87, "by_element": {"Sc": {"coordination": 3.9, "bond_A": 2.045, "bader_charge_e": 1.87}, "Al": {"coordination": 3.9, "bond_A": 1.93, "bader_charge_e": 2.48}, "N": {"coordination": 3.8, "bond_A": 1.968, "bader_charge_e": -2.23}}}, "r²SCAN": {"a_A": 3.288, "c_A": 5.123}, "PBEsol": {"a_A": 3.293, "c_A": 5.074}, "LDA": {"a_A": 3.268, "c_A": 5.023}, "gap_eV": {"r²SCAN+rVV10": 3.67, "r²SCAN": 3.68, "PBEsol": 3.29, "LDA": 3.27, "HSE06": 4.58}}, "layered hexagonal (held flat)": {"r²SCAN+rVV10": {"a_A": 3.48, "c_A": 4.308, "c_over_a": 1.238, "mean_u": 0.5, "least_and_most_buckling_of_a_column_A": [0.0, 0.0], "volume_per_cation_site_A3": 22.59, "by_element": {"Sc": {"coordination": 4.8, "bond_A": 2.074, "bader_charge_e": 1.89}, "Al": {"coordination": 4.8, "bond_A": 2.034, "bader_charge_e": 2.49}, "N": {"coordination": 4.7, "bond_A": 2.048, "bader_charge_e": -2.24}}}, "r²SCAN": {"a_A": 3.485, "c_A": 4.314}, "PBEsol": {"a_A": 3.48, "c_A": 4.298}, "LDA": {"a_A": 3.453, "c_A": 4.258}, "gap_eV": {"r²SCAN+rVV10": 2.36, "r²SCAN": 2.38, "PBEsol": 1.84, "LDA": 1.77, "HSE06": 3.22}, "last_filled_and_first_empty_levels'_shifts_from_the_wurtzite_phase_eV": {"HSE06": [1.36, -0.01]}}, "rock salt": {"search": "PET-MAD relaxed 51 starts, of which 51 kept this phase, and r²SCAN+rVV10 refined 2.", "r²SCAN+rVV10": {"a_A": 4.253, "volume_per_cation_site_A3": 19.23, "by_element": {"Al": {"coordination": 5.8, "bond_A": 2.081, "bader_charge_e": 2.52}, "Sc": {"coordination": 5.9, "bond_A": 2.171, "bader_charge_e": 1.89}, "N": {"coordination": 5.8, "bond_A": 2.114, "bader_charge_e": -2.26}}}, "r²SCAN": {"a_A": 4.259}, "PBEsol": {"a_A": 4.249}, "LDA": {"a_A": 4.213}, "gap_eV": {"r²SCAN+rVV10": 1.45, "r²SCAN": 1.47, "PBEsol": 0.97, "LDA": 0.89, "HSE06": 2.21}, "last_filled_and_first_empty_levels'_shifts_from_the_wurtzite_phase_eV": {"HSE06": [1.18, -1.2]}}, "zinc blende": {"search": "PET-MAD relaxed 51 starts, of which 51 kept this phase, and r²SCAN+rVV10 refined 2.", "r²SCAN+rVV10": {"a_A": 4.572, "volume_per_cation_site_A3": 23.9, "by_element": {"Al": {"coordination": 4.0, "bond_A": 1.915, "bader_charge_e": 2.48}, "Sc": {"coordination": 4.0, "bond_A": 2.077, "bader_charge_e": 1.86}, "N": {"coordination": 3.8, "bond_A": 1.965, "bader_charge_e": -2.22}}}, "r²SCAN": {"a_A": 4.579}, "PBEsol": {"a_A": 4.572}, "LDA": {"a_A": 4.534}, "gap_eV": {"r²SCAN+rVV10": 3.17, "r²SCAN": 3.2, "PBEsol": 2.72, "LDA": 2.71, "HSE06": 3.94}, "last_filled_and_first_empty_levels'_shifts_from_the_wurtzite_phase_eV": {"HSE06": [-0.16, -0.8]}}}, "r²SCAN+rVV10_structure_of_the_wurtzite_phase": {"cell_A": [[9.857, 0.0, 0.0], [0.0, 11.382, 0.0], [0.0, 0.0, 10.214]], "fractional_positions": {"Sc": "0.9961 0.0001 0.0000; 0.1663 0.2495 0.9959; 0.9968 0.9999 0.4921; 0.9975 0.5009 0.9989; 0.1653 0.7505 0.9965; 0.9973 0.5004 0.4929; 0.1635 0.7500 0.4980; 0.3355 0.0016 0.9956; 0.5036 0.2516 0.9996; 0.3341 0.0043 0.4974; 0.5031 0.2478 0.4920; 0.3352 0.4987 0.9943; 0.5021 0.7470 0.9995; 0.3343 0.4952 0.4987; 0.5040 0.7526 0.4926; 0.6677 0.9984 0.9954; 0.8313 0.2517 0.9949; 0.8357 0.2484 0.4974; 0.8310 0.7476 0.9945; 0.6690 0.5036 0.4971", "Al": "0.0030 0.1688 0.2574; 0.1668 0.4139 0.2567; 0.1664 0.2510 0.5029; 0.0006 0.1665 0.7484; 0.1651 0.4161 0.7492; 0.9958 0.6699 0.2571; 0.1671 0.9168 0.2547; 0.9981 0.6664 0.7483; 0.1658 0.9180 0.7523; 0.3302 0.1690 0.2572; 0.5020 0.4175 0.2499; 0.3343 0.1690 0.7485; 0.5046 0.4174 0.7556; 0.3321 0.6655 0.2547; 0.5027 0.9194 0.2570; 0.3342 0.6669 0.7522; 0.5008 0.9158 0.7487; 0.6695 0.1610 0.2569; 0.8318 0.4164 0.2496; 0.6683 0.9960 0.5030; 0.6665 0.1659 0.7479; 0.8303 0.4186 0.7555; 0.6670 0.5010 0.0010; 0.6704 0.6681 0.2530; 0.8286 0.9139 0.2600; 0.8297 0.7523 0.5025; 0.6661 0.6637 0.7519; 0.8327 0.9157 0.7444", "N": "0.9969 0.9999 0.2137; 0.1666 0.2501 0.2017; 0.0131 0.1729 0.4415; 0.1654 0.4057 0.4412; 0.9999 0.0000 0.7003; 0.1667 0.2503 0.6934; 0.9989 0.1666 0.9319; 0.1642 0.4162 0.9325; 0.0008 0.5015 0.2103; 0.1652 0.7498 0.2079; 0.9849 0.6752 0.4414; 0.1680 0.9170 0.4372; 0.9978 0.4993 0.7028; 0.1666 0.7505 0.7063; 0.9987 0.6664 0.9313; 0.1652 0.9194 0.9366; 0.3342 0.0016 0.2084; 0.5022 0.2477 0.2110; 0.3216 0.1757 0.4413; 0.5045 0.4172 0.4323; 0.3335 0.0008 0.7056; 0.5013 0.2519 0.7018; 0.3360 0.1701 0.9320; 0.5138 0.4220 0.9408; 0.3324 0.4986 0.2053; 0.5000 0.7509 0.2111; 0.3325 0.6642 0.4380; 0.5106 0.9255 0.4410; 0.3350 0.4989 0.7084; 0.5009 0.7488 0.7027; 0.3335 0.6671 0.9360; 0.5014 0.9138 0.9322; 0.6680 0.9980 0.2020; 0.8338 0.2482 0.2065; 0.6721 0.1501 0.4411; 0.8305 0.4150 0.4317; 0.6663 0.9995 0.6926; 0.8334 0.2518 0.7062; 0.6662 0.1650 0.9312; 0.8214 0.4237 0.9406; 0.6672 0.5019 0.1928; 0.8333 0.7517 0.2007; 0.6793 0.6731 0.4364; 0.8198 0.9095 0.4462; 0.6669 0.4997 0.7013; 0.8311 0.7487 0.6933; 0.6661 0.6541 0.9365; 0.8327 0.9143 0.9275"}}, "run_times": ["one phase's search with PET-MAD, and its r²SCAN+rVV10 relaxations in our DFT code, 4 runs (96 atoms): 111 to 273 s each on 8 vCPUs (AMD EPYC).", "one phase's search with PET-MAD, and its r²SCAN+rVV10 relaxations in our DFT code, 2 runs (96 atoms): 145 to 154 s each on 4 vCPUs (AMD EPYC).", "one route's r²SCAN+rVV10 relaxations and elastic bands in our DFT code, with starts and steps from PET-MAD (96 atoms): 1,272 s on 8 vCPUs (Intel Xeon).", "r²SCAN+rVV10 single points in our DFT code, with a search for lower electronic states and Bader charges (96 atoms): 2,286 s on 8 vCPUs (Intel Xeon).", "the phases, bands and saddle relaxed again in r²SCAN, in our DFT code, with steps from PET-MAD (96 atoms): 515 s on 8 vCPUs (Intel Xeon).", "r²SCAN single points in our DFT code, with a search for lower electronic states (96 atoms): 517 s on 8 vCPUs (Intel Xeon).", "the phases, bands and saddle relaxed again in PBEsol, in our DFT code, with steps from PET-MAD (96 atoms): 996 s on 8 vCPUs (Intel Xeon).", "PBEsol single points in our DFT code, with a search for lower electronic states (96 atoms): 102 s on 8 vCPUs (Intel Xeon).", "the phases, bands and saddle relaxed again in LDA, in our DFT code, with steps from PET-MAD (96 atoms): 518 s on 8 vCPUs (Intel Xeon).", "LDA single points in our DFT code, with a search for lower electronic states (96 atoms): 160 s on 8 vCPUs (Intel Xeon).", "HSE06 single points in our DFT code, with a search for lower electronic states (96 atoms): 1,032 s on 16 vCPUs (Intel Xeon)."]}